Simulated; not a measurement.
{"series": "N2* → 2 N* on NbSi₂(10-12)", "what_changes": "the layer that covers the face", "about": "These values are gathered from the members' own records, and the series may have further members that aren't given here. A pair of members is compared in the methods that have both. The methods disagree on it if two put it in opposite orders, each by more than any stated margin, and it's otherwise too close to tell if one is within that margin. Signs are counted likewise. A percentage is null where the mean size is within the margin. Agreement between methods doesn't show that they're right.", "quantities": [{"quantity": "the top above the free molecule, in eV", "methods_and_checks": ["Plane-wave PAW DFT. rev-vdW-DF2 made the structures and vibrations, from starts that learned potentials proposed, and r²SCAN+rVV10, optB88-vdW and RPBE are single points on those structures. optB88-vdW is close kin to rev-vdW-DF2, so their agreement shows little. RPBE has no dispersion, so it binds large fragments too weakly, to the slab and to each other. A star marks what is adsorbed. Energies are electronic, with no zero-point energy unless they say so. PET-MAD ran with D3 dispersion. A covered cell keeps its whole layer, and no barrier to getting through that is counted. Against 15 barriers of small molecules on Ru, Rh, Ir and NiAl, derived from measurements (three are those of functionals that match molecular beams, one of them RPBE), the mean absolute error was 0.41 eV (46% of the mean size) in rev-vdW-DF2, 0.50 (55%) in r²SCAN+rVV10, 0.35 (39%) in optB88-vdW and 0.16 (18%) in RPBE. On average rev-vdW-DF2 put the 7 from the gas 0.56 eV (77%) too low, the 5 splittings on the surface 0.29 eV (31%) too low and the 3 recombinations 0.28 eV (22%) too high. In rev-vdW-DF2, 29 differences between them of over 0.2 eV (0.87 on average) were 58% off, and 86% had the right sign. So rev-vdW-DF2 missed our pass mark (0.2 eV and 25%, with differences under 50% off and 85% right in sign). RPBE met it. Trends between faces are barely tested. No measured case had a halogen, a precursor or a large ligand, or was on Mo or a silicide. That check is of clean faces. Among spectators only two values were checked, water's binding among O on Ru and CO's barrier to burning among O on Rh (with 0.44 of a layer, against the measured 0.5), and the mean absolute error was 0.18 eV (20% of the mean size) in rev-vdW-DF2, 0.33 (37%) in r²SCAN+rVV10, 0.18 (21%) in optB88-vdW and 0.27 (30%) in RPBE. These are too few for a pass."], "members": [{"member": "none", "rev-vdW-DF2": 0.15, "r²SCAN+rVV10": 0.23, "optB88-vdW": 0.12, "RPBE": 1.0}, {"member": "N*, 9 in the cell, or 5.9 a nm²", "note": "Its own record lists doubts.", "rev-vdW-DF2": 0.57, "r²SCAN+rVV10": 0.52, "optB88-vdW": 0.53, "RPBE": 1.47}, {"member": "Si*, 24 in the cell, or 15.6 a nm²", "note": "Its own record lists doubts. ", "rev-vdW-DF2": 0.63, "r²SCAN+rVV10": 0.52, "optB88-vdW": 0.69, "RPBE": 1.48}], "agreement": {"margin": 0.05, "all methods but RPBE": {"on_each_member's_sign": {"agree": 3, "disagree": 0}, "on_each_pair's_order": {"agree": 2, "disagree": 0, "too_close_to_tell": 1}}, "all methods": {"on_each_member's_sign": {"agree": 3, "disagree": 0}, "on_each_pair's_order": {"agree": 2, "disagree": 0, "too_close_to_tell": 1}}, "r²SCAN+rVV10 against rev-vdW-DF2": {"on_each_member's_sign": {"agree": 3, "disagree": 0}, "on_each_pair's_order": {"agree": 2, "disagree": 0, "too_close_to_tell": 1}, "mean_difference": -0.0267, "mean_absolute_difference_as_percent_of_the_mean_size": 17.8, "mean_absolute_difference_in_changes_between_members_as_percent_of_their_mean_size": 39.6}, "optB88-vdW against rev-vdW-DF2": {"on_each_member's_sign": {"agree": 3, "disagree": 0}, "on_each_pair's_order": {"agree": 3, "disagree": 0}, "mean_difference": -0.00333, "mean_absolute_difference_as_percent_of_the_mean_size": 9.6, "mean_absolute_difference_in_changes_between_members_as_percent_of_their_mean_size": 20.8}, "RPBE against rev-vdW-DF2": {"on_each_member's_sign": {"agree": 3, "disagree": 0}, "on_each_pair's_order": {"agree": 2, "disagree": 0, "too_close_to_tell": 1}, "mean_difference": 0.867, "mean_absolute_difference_as_percent_of_the_mean_size": 192.6, "mean_absolute_difference_in_changes_between_members_as_percent_of_their_mean_size": 10.4}}}]}